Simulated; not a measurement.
{"formula": "AcRh(BO3)2", "space_group": "R-3", "property": "relaxed structure and formation energy", "method": {"name": "r²SCAN", "program": "dft", "known_error": "On oxides and halides in our tests, it missed measured formation enthalpies by 0.07 eV per atom and volumes by 1% on average."}, "notes": ["A learned potential took the relaxation's first steps, and DFT finished it. No distortion of lower symmetry was looked for, except any that an order of spins or orbitals brings, so the crystal may be unstable against one.", "The values with spin–orbit coupling rest on a further run, with no atom moved. All the others leave it out.", "The hull is built from a list of measured and predicted phases of these elements, in the same method. Most of those were relaxed by a learned potential and then loosely by DFT, which in a few left the potential's cell as it was.", "In our tests the cohesive energies of 22 transition metals missed by 0.4 eV per atom on average, and a compound carries its elements' errors in proportion.", "The formation energy is relative to fcc Rh, fcc Ac, α-rhombohedral B and O₂ molecules.", "Our list of phases has no other structure of this formula, so none was compared.", "Actinium has no stable isotope, so this crystal is radioactive.", "In our tests on compounds of Rh, Ir, Pd, Pt or Au with oxygen or a halogen, the gap in r²SCAN was typically 30 to 50% narrower than HSE06's, which may itself be too wide."], "structure": {"cell": {"a": 4.952, "c": 16.695}, "sites": [["Rh", "3a", 0, 0, 0], ["Ac", "3b", 0, 0, 0.5], ["B", "6c", 0, 0, 0.2668], ["O", "18f", 0.0346, 0.4175, 0.4053]], "relaxed_in": "r²SCAN", "before_relaxation": {"source": "a calculated one from the Alexandria database", "space_group": "R-3", "cell": {"a": 4.995, "c": 16.821}, "sites": [["Rh", "3a", 0, 0, 0], ["Ac", "3b", 0, 0, 0.5], ["B", "6c", 0, 0, 0.2665], ["O", "18f", 0.0365, 0.4149, 0.4056]]}}, "values": {"formation_energy_eV_per_atom": -2.515, "energy_above_hull_meV_per_atom": 50, "cohesive_energy_eV_per_atom": 6.35, "band_gap_eV": 2.22, "gap_is_direct": false, "least_direct_gap_eV": 2.4, "density_g_per_cm3": 6.29, "volume_Å3_per_atom": 11.82, "magnetic_order": "none", "formation_energy_with_spin_orbit_eV_per_atom": -2.515, "band_gap_with_spin_orbit_eV": 2.2, "least_direct_gap_with_spin_orbit_eV": 2.38, "dimensions_of_bonding": 3, "is_polar": false, "nearest_neighbours_Å": {"B–O": 1.38, "Rh–O": 2.04, "Ac–O": 2.54}, "neighbours": {"Rh": "6 O at 2.04 Å [RhO₆ octahedron]", "Ac": "6 O at 2.54 Å [AcO₆ octahedron, angles 85 to 95°; 6 more O at 3.37 Å]", "B": "3 O at 1.38 Å", "O": "1 B at 1.38 Å, 1 Rh at 2.04 Å (B–O–Rh 126°) and 1 Ac at 2.54 Å"}, "shortest_distances_of_other_pairs_Å": {"Rh–Ac": 3.99}, "lowest_mixture_of_other_formulas": [{"formula": "AcB3O6", "space_group": "P2_1/c", "share_of_atoms": 0.5, "formation_energy_eV_per_atom": -3.0, "structure_is_by_analogy": true}, {"formula": "Rh2O3", "space_group": "Pbcn", "share_of_atoms": 0.25, "formation_energy_eV_per_atom": -0.894, "structure_is_from": "the Materials Project"}, {"formula": "AcBO3", "space_group": "Pnma", "share_of_atoms": 0.25, "formation_energy_eV_per_atom": -3.366, "structure_is_by_analogy": true}], "energy_above_that_mixture_meV_per_atom": 50}, "notes_on_the_results": {"notes": ["Through its 6 O, Rh shares corners with 6 Ac and 6 B. Through its 6 O, Ac shares corners with 6 Rh and 6 B. Through its 3 O, B shares corners with 3 Rh and 3 Ac.", "No moments survive from a start with parallel spins.", "The band gap is indirect, from the zone-boundary point k = (0.5, 0, 0.5) to the zone-boundary point k = (0, 0.5, 1). The least direct gap lies at the zone-boundary point k = (0, 0.5, 1). Here k is in the reciprocal axes of the conventional cell."]}, "run_times": {"relaxation_and_ground_state": ["The learned potential PET-MAD, first guess at the structure, which DFT may not use (10 atoms): 13 s on 4 vCPUs (Intel Xeon).", "r²SCAN single point, 3 runs (10 atoms): from 6 s (4×4×4 k-mesh) to 21 s (81 k-points, spin-polarised) on 4 vCPUs (Intel Xeon), summing to 40 s.", "r²SCAN relaxation (10 atoms, 81 k-points, 8 steps): 47 s on 4 vCPUs (Intel Xeon).", "r²SCAN single point with band energies, 3 runs (10 atoms, 81 k-points): from 8 s (bands at 19 k-points) to 20 s (bands at 139 k-points) on 4 vCPUs (Intel Xeon), summing to 39 s.", "r²SCAN+SOC single point with band energies (10 atoms, 4×4×4 k-mesh, bands at 10 k-points): 31 s on 4 vCPUs (Intel Xeon).", "Together these used 11 vCPU-minutes."]}}